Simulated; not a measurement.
{"formula": "SrY2Ir9", "space_group": "R-3m", "property": "electric field gradients and quadrupole couplings", "method": {"name": "r²SCAN", "program": "dft", "known_error": "These runs use's own PAW data, which differ from the ground state's."}, "notes": ["The gradients are for atoms at rest. Vzz is the tensor's principal value of largest size. A coupling is the size of eQVzz/h, for the isotope's tabulated quadrupole moment Q (Stone, IAEA, INDC(NDS)-0833, 2021). A site's number counts its element's sites in the structure's order.", "Spin–orbit coupling is left out, which can move the gradients at and beside Ir. In our tests it moved some heavy elements' by next to nothing, and Bi's in Bi₂Se₃ by over half."], "caution": "Some of these results are doubtful; see the notes after them.", "structure": {"cell": {"a": 5.333, "c": 26.025}, "sites": [["Sr", "3a", 0, 0, 0], ["Y", "6c", 0, 0, 0.1387], ["Ir", "3b", 0, 0, 0.5], ["Ir", "6c", 0, 0, 0.3322], ["Ir", "18h", 0.1656, 0.8344, 0.4155]], "relaxed_in": "r²SCAN", "starting_structure": "a calculated one from the Alexandria database"}, "values": {"sites": {"Sr": {"Vzz_1e21_V_per_m2": 7.23, "asymmetry": 0.0, "isotope": "87Sr", "quadrupole_coupling_size_MHz": 53.3, "highest_NQR_line_MHz": 8.88}, "Y": {"Vzz_1e21_V_per_m2": 3.24, "asymmetry": 0.0}, "Ir1": {"Vzz_1e21_V_per_m2": -18.7, "asymmetry": 0.0, "Vzz_axis": "along c", "isotope": "191Ir", "quadrupole_coupling_size_MHz": 369, "highest_NQR_line_MHz": 184}, "Ir2": {"Vzz_1e21_V_per_m2": -18.3, "asymmetry": 0.0, "Vzz_axis": "along c", "isotope": "191Ir", "quadrupole_coupling_size_MHz": 361, "highest_NQR_line_MHz": 181}, "Ir3": {"Vzz_1e21_V_per_m2": -16.5, "asymmetry": 0.33, "Vzz_axis": "at 33° to its shortest bond (to Ir)", "isotope": "191Ir", "quadrupole_coupling_size_MHz": 325, "highest_NQR_line_MHz": 165}}}, "ground_state": {"method": "r²SCAN", "program": "dft", "energy_above_hull_meV_per_atom": 23, "magnetic_order": "none"}, "notes_on_the_results": {"notes": ["By Löwdin's projections in the DFT code, Ir1's d orbitals hold 7.96 electrons, and dxy + dx²−y² − (dxz + dyz)/2 − dz² is +0.24, with z along the axis of Vzz; Ir2's d orbitals hold 7.96 electrons, and dxy + dx²−y² − (dxz + dyz)/2 − dz² is +0.35, with z along the axis of Vzz; Ir3's d orbitals hold 7.93 electrons, and dxy + dx²−y² − (dxz + dyz)/2 − dz² is +0.24, with z along the axis of Vzz. These counts move charge from anions to cations, so they compare only between sites with like neighbours, and to about 0.03 electron. A positive imbalance makes Vzz more positive, but uneven p orbitals, which aren't counted, often outweigh it.", "The gradient at Ir1, Ir2 and Ir3 is less sure than the known error says.", "At Sr and Y, a coarser mesh of k-points may change the gradient by up to a quarter, or by 0.04 × 10²¹ V/m² where it is small."]}, "run_times": {"this_property": ["r²SCAN single point with electric field gradients (12 atoms, 864 k-points): 3.3 min on 4 vCPUs (Intel Xeon).", "r²SCAN single point with electric field gradients on a coarser k-mesh as a check (12 atoms, 500 k-points): 25 s on 4 vCPUs (Intel Xeon).", "r²SCAN single point (12 atoms, 500 k-points): 42 s on 4 vCPUs (AMD EPYC).", "Together these used 18 vCPU-minutes."]}}